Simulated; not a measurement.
{"formula": "Rb3Mg2Br2Cl5", "space_group": "I4/mmm", "property": "band gap", "method": {"name": "HSE06, without phonons or spin–orbit coupling, but for the values that name the coupling", "program": "dft"}, "notes": ["Coordinates of k are in the reciprocal axes of the conventional cell."], "values": {"band_gap_eV": 5.72, "gap_type": "indirect", "valence_top_at": "zone-boundary point k = (0.5, 0.5, 0)", "conduction_bottom_at": "Γ", "least_direct_gap_eV": 5.81, "least_direct_gap_at": "Γ", "band_gap_with_spin_orbit_eV": 5.68}, "structure": {"cell": {"a": 4.983, "c": 26.717}, "sites": [["Rb", "2a", 0, 0, 0], ["Rb", "4e", 0, 0, 0.1789], ["Mg", "4e", 0, 0, 0.406], ["Br", "4e", 0, 0, 0.3065], ["Cl", "2b", 0, 0, 0.5], ["Cl", "8g", 0, 0.5, 0.0917]], "relaxed_in": "r²SCAN+rVV10", "starting_structure": "a calculated one from the Alexandria database"}, "ground_state": {"method": "r²SCAN+rVV10", "program": "dft", "energy_above_hull_meV_per_atom": 0, "band_gap_eV": 5.17, "magnetic_order": "none"}, "notes_on_the_results": {"notes": ["The gap with spin–orbit coupling is HSE06's, less the 0.04 eV that the coupling takes from the gap in r²SCAN on this structure."], "on_the_method": {"known_error": "In our tests on ten ionic halides to which it gave 4 to 6 eV, HSE06 was 1.1 to 2.6 eV narrower than the measured band gap."}}, "run_times": {"this_property": ["HSE06 single point with band energies (12 atoms, 25 k-points, bands at 5 k-points): 11 s on 16 vCPUs (AMD EPYC).", "r²SCAN single point, 2 runs (12 atoms): 6 s (25 k-points) and 22 s (128 k-points) on 4 vCPUs (Intel Xeon).", "r²SCAN single point with band energies, 2 runs (12 atoms, 25 k-points): 8 s (bands at 7 k-points) and 18 s (bands at 31 k-points) on 4 vCPUs (Intel Xeon).", "r²SCAN+SOC single point with band energies (12 atoms, 25 k-points, with a search for the band edges over many further k-points): 10 s on 16 vCPUs (Intel Xeon).", "Together these used 9.2 vCPU-minutes.", "Of these, the runs added for a study of the band edges with spin–orbit coupling (methods run: r²SCAN, r²SCAN+SOC) used 6.3 vCPU-minutes.", "A calculation may also rest on runs that weren't added for it."]}}